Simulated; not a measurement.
{"material": "amorphous Al₄₅Si₂₈Sr₂₇ oxide", "nominal_atomic_percent": {"Al": 17.96, "O": 60.08, "Si": 11.18, "Sr": 10.78}, "how_its_cells_were_made": "The learned potential PET-MAD-S 1.6 cooled 6 melts of about 100 atoms (starting temperature 3900 to 4200 K) at 86 to 93 K/ps, with its pressure corrected to DFT's, to 45% of their starting temperature, and then to 300 K in a few ps. VASP, in r²SCAN+rVV10 without spin, then relaxed each glass's atoms and volume at 0 K. Springs kept the hot anions from pairing. So fast a quench leaves more disorder than a real glass has, and the composition may really crystallise or unmix.", "cell": "Number 2 of 6. One cell's values scatter about the glass's.", "atoms_in_the_cell": {"Al": 18, "O": 60, "Si": 11, "Sr": 11}, "structure": {"method": "A learned potential's quench, last relaxed in r²SCAN+rVV10 by our DFT code.", "cubic_cell_side_angstrom": 11.15, "positions_angstrom": {"Al": [[5.58, 4.96, 9.73], [8.14, 8.93, 3.94], [10.38, 6.64, 0.15], [3.16, 0.48, 4.5], [7.61, 6.0, 3.51], [3.56, 6.07, 7.92], [2.04, 5.07, 3.24], [10.26, 3.47, 10.41], [7.72, 3.8, 7.98], [9.17, 7.4, 6.43], [8.92, 10.1, 6.21], [4.49, 3.23, 3.6], [3.86, 0.12, 7.75], [2.92, 2.41, 1.73], [1.46, 1.52, 9.02], [4.6, 6.12, 4.73], [6.67, 5.71, 6.5], [0.85, 10.95, 6.11]], "O": [[4.24, 7.69, 4.1], [10.31, 6.07, 6.35], [3.62, 4.8, 4.11], [10.46, 3.51, 5.3], [3.22, 9.72, 8.25], [10.12, 7.52, 9.79], [2.28, 8.79, 2.49], [2.44, 6.26, 2.05], [6.41, 4.98, 8.21], [5.61, 11.06, 7.86], [8.8, 6.33, 0.83], [0.41, 2.9, 9.12], [7.11, 9.26, 10.24], [1.88, 0.97, 1.61], [7.43, 9.92, 5.18], [1.22, 0.35, 10.33], [1.08, 0.82, 7.48], [2.76, 4.54, 7.8], [7.9, 4.4, 6.36], [8.97, 1.41, 2.8], [7.45, 7.26, 6.62], [4.74, 6.25, 6.53], [9.46, 8.44, 5.04], [4.63, 3.06, 1.86], [9.52, 8.81, 7.54], [3.21, 1.99, 3.63], [9.17, 5.49, 4.07], [4.74, 0.84, 10.97], [0.15, 7.52, 1.44], [6.6, 5.34, 11.07], [8.19, 11.13, 0.73], [2.82, 2.7, 11.03], [10.88, 2.23, 0.44], [7.35, 7.65, 3.09], [1.43, 0.19, 4.51], [6.3, 5.69, 4.66], [4.72, 8.95, 1.68], [1.78, 3.7, 2.22], [10.3, 11.03, 5.71], [1.46, 9.3, 6.29], [4.04, 10.22, 3.96], [3.65, 0.7, 6.16], [8.68, 3.65, 0.28], [8.25, 0.16, 7.31], [5.64, 2.88, 4.79], [2.27, 7.27, 7.82], [9.59, 10.19, 9.81], [5.13, 3.25, 9.88], [11.07, 5.12, 10.7], [10.79, 11.03, 1.47], [6.81, 2.3, 7.72], [7.46, 0.71, 9.67], [9.18, 3.65, 8.87], [3.33, 1.5, 8.82], [9.07, 9.85, 2.81], [7.34, 4.71, 2.31], [4.28, 6.07, 9.53], [0.67, 9.2, 8.77], [0.72, 5.49, 4.28], [2.31, 7.77, 11.09]], "Si": [[10.45, 5.12, 4.99], [6.98, 0.74, 8.1], [10.24, 8.92, 9.03], [7.94, 4.97, 0.8], [0.62, 0.9, 0.58], [1.78, 7.6, 1.41], [3.89, 8.9, 3.04], [8.07, 10.49, 10.36], [4.07, 2.08, 10.24], [9.23, 0.06, 1.98], [1.9, 8.83, 7.78]], "Sr": [[2.44, 5.08, 11.01], [0.18, 9.24, 3.67], [0.27, 2.11, 3.4], [7.9, 3.05, 4.37], [0.46, 5.22, 8.19], [5.5, 9.02, 6.12], [10.08, 1.98, 7.25], [6.7, 2.06, 0.74], [4.46, 3.04, 6.87], [3.31, 9.98, 11.0], [6.55, 7.77, 0.74]]}}, "density": {"method": "The volume that VASP's r²SCAN+rVV10 gave after the learned potential's quench.", "known_error": "It was 4% from the measured density (root mean square) in 45 oxide glasses and dense films.", "g_per_cm3": 3.26}, "thermal_conductivity": {"method": "Calculated by the harmonic theory of Allen and Feldman, in r²SCAN+rVV10 without spin, by our plane-wave PAW DFT code. That relaxed the cell's atoms again at its volume, to 0.003 eV/Å, and found its force constants by perturbation theory, at 500 eV and Γ. They were interpolated to 4×4×4 wavevectors, with the long-ranged forces of the Born charges. A mode's diffusivity sums its couplings to the others by the heat flux, and we gave that sum's delta function a Gaussian's standard deviation of 1.3 meV, which is four spacings of the lower half of the modes. The modes have Bose–Einstein statistics, and the structure is frozen at every temperature. Anharmonicity, the long free paths of sound waves, any electrons' heat and a film's interfaces are left out.", "known_error": "It usually reads low, and it failed its check on films. For about 55 bulk oxide glasses at room temperature, it gave a median 0.8 of the measured value, and 0.65 to 1.1 for eight in ten. About a quarter of those were measured as diffusivities, which we multiplied by our own heat capacities. For 19 oxide and nitride films the median was 0.8 too, but that range was 0.5 to 1.6, and it predicted the changes between one laboratory's films no better than assuming none. In–Zn and In–Ga–Zn oxides read 0.45 to 0.75, and no oxide of Hf or Zr could be checked. Other temperatures are nearly unchecked, and the cold values can be much lower still, as Si₃N₄'s was at 100 K.", "at_300_k_w_per_m_k": 0.849, "along_x_y_and_z_at_300_k_w_per_m_k": [0.87, 0.808, 0.867], "by_temperature_w_per_m_k": {"100 K": 0.429, "150 K": 0.594, "200 K": 0.708, "250 K": 0.79, "300 K": 0.849, "400 K": 0.926, "500 K": 0.972, "600 K": 1.0}}, "dielectric_response": {"method": "Perturbation theory in r²SCAN+rVV10 by our DFT code, on a shifted 2×2×2 mesh, with the ions' part from the harmonic modes at Γ. One soft mode can dominate that part in a cell.", "known_error": "These weren't themselves checked against measurements. In 356 oxide cells both constants were a median 2% above those of a method in VASP, whose static constant erred by about 25% against measured oxides. That one was 1.6 to 1.8 times too high for five of nine films with much La or Zr, and only 0.4 to 0.6 of the four highest measured constants, those of Nb₂O₅, SrTa₂O₆, LaLuO₃ and a bismuth borate.", "electronic_dielectric_constant": 2.63, "static_dielectric_constant": 8.31, "mean_born_charges_e": {"Al": 2.6, "O": -1.79, "Si": 3.06, "Sr": 2.42}}, "run_times": ["r²SCAN+rVV10 relaxation, perturbation theory with a field and Allen–Feldman sums in our DFT code (100 atoms): 489 s on 16 vCPUs (AMD EPYC)."]}